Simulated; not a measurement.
{"formula": "TlAgCa2Br6", "space_group": "R3", "property": "relaxed structure and formation energy", "method": {"name": "r²SCAN+rVV10", "program": "our DFT code"}, "notes": ["A learned potential took the relaxation's first steps, and DFT finished it. No distortion of lower symmetry was looked for, except any that an order of spins or orbitals brings, so the crystal may be unstable against one.", "The values with spin–orbit coupling rest on a further run, with no atom moved. All the others leave it out. In our tests on six compounds, our DFT code and VASP differed by 0.01 eV per atom on average in the coupling's effect on the formation energy.", "The hull is built from a list of measured and predicted phases of these elements, in the same method. Most of those were relaxed by a learned potential and then loosely by DFT, which in a few left the potential's cell as it was.", "In our tests the cohesive energies of 22 transition metals missed by 0.4 eV per atom on average, and a compound carries its elements' errors in proportion.", "Without spin–orbit coupling, which lowers free atoms of Tl, Pb, Bi and Po, the cohesive energy is too high.", "A label such as Ca1 counts that element's sites, in the structure's order.", "The formation energy is relative to hcp Tl, fcc Ag, fcc Ca and solid Br₂.", "Our list of phases has no other structure of this formula, so none was compared.", "r²SCAN+rVV10 puts Cu's and Ag's filled d levels too high, so such a compound's gap is typically 1 to 2 eV too narrow, and can close.", "With spin–orbit coupling a gap in r²SCAN+rVV10 is usually too narrow, so it needn't be nearer the real one than the gap without."], "structure": {"cell": {"a": 7.48, "c": 19.711}, "sites": [["Tl", "3a", 0, 0, 0], ["Ag", "3a", 0, 0, 0.4799], ["Ca", "3a", 0, 0, 0.282], ["Ca", "3a", 0, 0, 0.7924], ["Br", "9b", 0.0076, 0.3496, 0.5419], ["Br", "9b", 0.0127, 0.5998, 0.0442]], "relaxed_in": "r²SCAN+rVV10", "before_relaxation": {"source": "a calculated one from the Alexandria database", "space_group": "R3", "cell": {"a": 7.581, "c": 20.209}, "sites": [["Tl", "3a", 0, 0, 0], ["Ag", "3a", 0, 0, 0.4858], ["Ca", "3a", 0, 0, 0.2881], ["Ca", "3a", 0, 0, 0.7962], ["Br", "9b", 0.0064, 0.3526, 0.5462], ["Br", "9b", 0.0155, 0.6058, 0.0504]]}}, "values": {"formation_energy_eV_per_atom": -1.618, "energy_above_hull_meV_per_atom": 51, "cohesive_energy_eV_per_atom": 3.5, "band_gap_eV": 3.73, "gap_is_direct": false, "least_direct_gap_eV": 3.86, "density_g_per_cm3": 4.55, "volume_Å3_per_atom": 31.84, "magnetic_order": "none", "formation_energy_with_spin_orbit_eV_per_atom": -1.597, "band_gap_with_spin_orbit_eV": 3.54, "least_direct_gap_with_spin_orbit_eV": 3.65, "dimensions_of_bonding": 3, "is_polar": true, "nearest_neighbours_Å": {"Ca–Br": 2.85, "Ag–Br": 2.86, "Tl–Br": 3.16}, "neighbours": {"Tl": "6 Br (3 at 3.16 and 3 at 3.44 Å) [TlBr₆ octahedron, angles 75 to 113°]", "Ag": "6 Br (3 at 2.86 and 3 at 2.98 Å) [AgBr₆ octahedron, angles 79 to 103°]", "Ca1": "6 Br (3 at 2.88 and 3 at 2.89 Å) [CaBr₆ octahedron, angles 82 to 97°]", "Ca2": "6 Br (3 at 2.85 and 3 at 2.91 Å) [CaBr₆ octahedron, angles 82 to 96°]", "Br1": "1 Ag at 2.86 Å, 2 Ca at 2.88 and 2.91 Å and 1 Tl at 3.44 Å", "Br2": "2 Ca at 2.85 and 2.89 Å, 1 Ag at 2.98 Å and 1 Tl at 3.16 Å"}, "shortest_distances_of_other_pairs_Å": {"Ag–Ca": 3.9}, "lowest_mixture_of_other_formulas": [{"formula": "TlCaBr3", "space_group": "Cmcm", "share_of_atoms": 0.5, "formation_energy_eV_per_atom": -1.785, "structure_is_from": "the Materials Project"}, {"formula": "CaBr2", "space_group": "R-3m", "share_of_atoms": 0.3, "formation_energy_eV_per_atom": -2.298, "structure_is_from": "Alexandria"}, {"formula": "AgBr", "space_group": "Fm-3m", "share_of_atoms": 0.2, "formation_energy_eV_per_atom": -0.436, "structure_is_from": "the Materials Project"}], "energy_above_that_mixture_meV_per_atom": 51}, "notes_on_the_results": {"notes": ["Through its 6 Br, Tl shares a face with 1 Ca, edges with 3 Ca, and corners with 6 Ag and 3 Ca. Through its 6 Br, Ag shares a face with 1 Ca, edges with 3 Ca, and corners with 6 Tl and 3 Ca. Through its 6 Br, Ca1 shares a face with 1 Ag, edges with 3 Tl, and corners with 3 Ag and 6 Ca (Ca–Br–Ca 133 to 151°). Through its 6 Br, Ca2 shares a face with 1 Tl, edges with 3 Ag, and corners with 3 Tl and 6 Ca (Ca–Br–Ca 133 to 151°).", "The CaBr₂ in the mixture lies 7 meV per atom below a measured form, which is in space group Pnnm (COD 4031227).", "No moments survive from a start with parallel spins.", "The band gap is indirect, from a point near k = (0.29, −0.19, 1.33) to the zone-boundary point k = (0, 0, 1.5). At their nearest, the two edges' k-points lie 0.25 Å⁻¹ apart. The least direct gap lies at a point near k = (0.09, −0.07, 1.5). Here k is in the reciprocal axes of the conventional cell."], "on_the_method": {"known_error": "On compounds with a large volume per atom in our tests, it missed measured formation enthalpies by 0.06 eV per atom and volumes by 1.7% on average. Its competing phases and elements may have used any of our builds. Put on one zero, their energies agreed within 0.13 meV per atom in nine of ten, but about one magnetic run in fifty ended in another state."}}, "run_times": {"relaxation_and_ground_state": ["The learned potential PET-MAD, first guess at the structure, which DFT may not use (10 atoms): 7 s on 4 vCPUs (AMD EPYC).", "Our DFT code, r²SCAN+rVV10 single point, 2 runs (10 atoms): 5 s (25 k-points) and 16 s (3×3×3 k-mesh, spin-polarised) on 4 vCPUs (Intel Xeon).", "Our DFT code, r²SCAN+rVV10 relaxation (10 atoms, 3×3×3 k-mesh, 5 steps): 15 s on 4 vCPUs (Intel Xeon).", "Our DFT code, r²SCAN+rVV10 relaxation (10 atoms, 5×5×5 k-mesh, 2 steps): 5 s on 16 vCPUs (Intel Xeon).", "Our DFT code, r²SCAN+rVV10 single point with band energies (10 atoms, 3×3×3 k-mesh, bands at 52 k-points): 11 s on 16 vCPUs (Intel Xeon).", "Our DFT code, r²SCAN+rVV10 single point with band energies, 2 runs (10 atoms, 3×3×3 k-mesh): 16 s (bands at 18 k-points) and 21 s (bands at 30 k-points) on 4 vCPUs (Intel Xeon).", "Our DFT code, r²SCAN+rVV10+SOC single point with band energies, 2 runs (10 atoms, 25 k-points): 6 s (with a search for the band edges over many further k-points) and 12 s (bands at 11 k-points) on 16 vCPUs.", "Together these used 14 vCPU-minutes."]}}